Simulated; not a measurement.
{"formula": "Tl2Mg(SO4)2·6H2O", "space_group": "P2_1/c", "property": "band gap under pressure", "method": {"name": "r²SCAN, from cells of slightly less and more volume with the shape and atoms relaxed, at 0 K", "program": "dft", "known_error": "In our tests of r²SCAN on nine mostly stiff crystals without moments, the gap's dE/d ln V was on average 1.0 eV from the measured one and its dE/dP 7 meV per GPa, though a soft crystal's error per GPa can be many times that."}, "notes": ["The slopes leave out spin–orbit coupling, which can change them.", "The remaining notes are on the crystal's structure and ground state.", "The gap in r²SCAN is typically 20 to 30% too narrow, by our tests.", "With spin–orbit coupling a gap in r²SCAN is usually too narrow, so it needn't be nearer the real one than the gap without."], "caution": "Some of these results are doubtful; see the notes after them.", "values": {"gap_slope_with_pressure_meV_per_GPa": null, "gap_slope_with_log_volume_eV": null, "least_direct_gap_slope_with_log_volume_eV": null, "hydrostatic_bulk_modulus_GPa": 27.0}, "structure": {"cell": {"a": 6.206, "b": 12.352, "c": 9.184, "beta": 105.94}, "sites": [["Tl", "4e", 0.3475, 0.1498, 0.6313], ["Mg", "2a", 0, 0, 0], ["H", "4e", 0.007, 0.6888, 0.6458], ["H", "4e", 0.0716, 0.5985, 0.7701], ["H", "4e", 0.0906, 0.1249, 0.2469], ["H", "4e", 0.3215, 0.0913, 0.2182], ["H", "4e", 0.3273, 0.6441, 0.5242], ["H", "4e", 0.3426, 0.5596, 0.4018], ["S", "4e", 0.2676, 0.6346, 0.0927], ["O", "4e", 0.021, 0.1129, 0.8336], ["O", "4e", 0.0544, 0.6738, 0.1189], ["O", "4e", 0.1637, 0.1076, 0.1682], ["O", "4e", 0.2219, 0.5695, 0.9525], ["O", "4e", 0.2968, 0.5681, 0.4949], ["O", "4e", 0.389, 0.5652, 0.222], ["O", "4e", 0.4126, 0.7283, 0.0831]], "relaxed_in": "r²SCAN", "starting_structure": "a calculated one from the Materials Project"}, "ground_state": {"method": "r²SCAN", "program": "dft", "energy_above_hull_meV_per_atom": 0, "band_gap_eV": 5.17, "band_gap_with_spin_orbit_eV": 4.85, "magnetic_order": "none"}, "notes_on_the_results": {"notes": ["With 2% less and more volume (steps of 0.02 in ln V), and the shape and atoms relaxed, the pressure changes by +0.57 and −0.51 GPa, which is a bulk modulus of 27.0 GPa. Each 1% of volume changes a by 0.39%, b by 0.30% and c by 0.26%, and the angles too.", "The r²SCAN gap changes by −10 meV when squeezed and by −1 meV when stretched. Those make no single slope. The squeezed side alone gives a dE/d ln V of 0.52 eV and the stretched side −0.03, and neither counts as a result.", "The least direct gap changes by −9 meV when squeezed and by −1 meV when stretched. Those make no single slope. The squeezed side alone gives a dE/d ln V of 0.46 eV and the stretched side −0.06, and neither counts as a result.", "The remaining notes are on the crystal's structure and ground state.", "The ground state's band edges weren't searched for again with spin–orbit coupling, so its gap with that may be too wide."]}, "run_times": {"this_property": ["r²SCAN relaxation in a fixed cell, 9 runs (62 atoms, 60 k-points): from 27 s (1 step) to 89 s (5 steps) on 16 vCPUs, summing to 7.7 min.", "r²SCAN single point with band energies, 3 runs (62 atoms, 12 k-points, bands at 35 k-points): 15 to 16 s each on 16 vCPUs (AMD EPYC), summing to 47 s.", "Together these used 2.3 vCPU-hours."]}}